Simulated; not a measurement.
{"formula": "FeRhAu", "space_group": "Cmcm", "property": "band gap", "method": {"name": "HSE06, without phonons or spin–orbit coupling", "program": "dft", "known_error": "In our tests HSE06 closed several narrow gaps, of up to 0.3 eV, and an optical one of 0.75 eV. A zero can also be false where the real crystal has a lower symmetry."}, "notes": ["The remaining notes are on the crystal's structure and ground state.", "r²SCAN puts the magnetic metals Cr, Fe and Co too low in energy beside many of their compounds, so one that has been made can seem unstable, most of all where that element is among its competing phases.", "The magnetic orders were compared without spin–orbit coupling, which is strong on Rh, and can change which is lowest.", "r²SCAN can give a metal moments that are too large, or that the real one lacks, and can choose the wrong order."], "values": {"band_gap_eV": 0.0}, "structure": {"cell": {"a": 3.99, "b": 11.004, "c": 4.034}, "sites": [["Fe", "4c", 0, 0.2489, 0.25], ["Rh", "4c", 0, 0.6063, 0.25], ["Au", "4c", 0, 0.9126, 0.25]], "relaxed_in": "r²SCAN", "starting_structure": "a calculated one from the Alexandria database"}, "ground_state": {"method": "r²SCAN", "program": "dft", "energy_above_hull_meV_per_atom": 107, "band_gap_eV": 0.0, "band_gap_with_spin_orbit_eV": 0.0, "magnetic_order": "ferromagnetic"}, "notes_on_the_results": {"notes": ["Neither spin has a gap at the Fermi level in HSE06."]}, "run_times": {"this_property": ["HSE06 single point with band energies (6 atoms, 300 k-points, bands at 7 k-points, spin-polarised): 84 s on 16 vCPUs (Intel Xeon).", "HSE06 single point (6 atoms, 300 k-points, spin-polarised): 60 s on 16 vCPUs (Intel Xeon).", "Together these used 38 vCPU-minutes."]}}